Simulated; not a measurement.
{"formula": "Cu2Au2Sb", "space_group": "P4/mbm", "property": "optical response and colour of a metal", "method": {"name": "r²SCAN", "program": "dft", "known_error": "In our tests on 21 metals, its reflectance near 633 nm missed the measured one by 4 percentage points in the median, but by 19 to 28 in copper, TiN and AuAl₂, and in an earlier test by 38 in VN."}, "notes": ["The spectrum is that of independent particles, without local fields or spin–orbit coupling. The free electrons' damping isn't calculated, but taken as 0.1 eV. The transitions between bands are smeared by 0.1 eV, and their lifetimes, which would smooth peaks and dips, are left out.", "A reflectance is a flat surface's at normal incidence, and the colour is that of its mirror reflection in daylight. They and ε are means over polarisations. The film is free-standing and has that mean ε, and the sunlight is AM1.5G. The sphere is far smaller than the wavelength, and a value for a range is a mean over photon energy.", "r²SCAN puts the filled d bands of Cu and Au too high, so any transitions from them begin too low, in a true metal by some tenths of an eV.", "The lowest plasmon is taken as the first energy at which ε₁ rises through zero with an ε₂ under 2, or under 5 if that zero is sharp. The strongest peak of energy loss can lie far higher. Over 8 eV ε₁ often grazes zero, so the plasmon can be many eV wide, and another zero could have counted. Its energy hasn't been tested against measurement."], "structure": {"cell": {"a": 6.984, "c": 3.438}, "sites": [["Cu", "4g", 0.1358, 0.6358, 0], ["Au", "4h", 0.3454, 0.8454, 0.5], ["Sb", "2a", 0, 0, 0]], "relaxed_in": "r²SCAN", "starting_structure": "a calculated one from the Alexandria database"}, "values": {"unscreened_plasma_energy_of_free_electrons_eV": 6.08, "least_unscreened_plasma_energy_over_polarisations_eV": 5.41, "polarisation_of_plasmon_and_onset": "across c", "lowest_plasmon_eV": 13.02, "interband_onset_eV": null, "reflectance_percent": {"450 nm": 63, "550 nm": 65, "633 nm": 70, "650 nm": 71}, "permittivity_at_633_nm": {"ε1": -15, "ε2": 21}, "interband_ε2": {"0.5 eV": 47, "0.75 eV": 52, "1 eV": 57, "1.25 eV": 50, "1.5 eV": 36, "2 eV": 20, "3 eV": 12, "5 eV": 6.1}, "plasmonic_quality_−ε1/ε2_at_633_nm": 0.71, "colour_CIELAB": {"L*": 85, "a*": 4, "b*": 2, "C*": 4}, "sunlight_absorbed_by_an_opaque_piece_percent": 29, "daylight_through_a_10_nm_film_percent": 21, "width_of_hyperbolic_range_eV": 0.0, "absorption_of_a_small_sphere_in_water_um2_per_um3": {"400 to 700 nm": 14, "700 to 1350 nm": 2.9}, "mean_interband_ε2_from_800_to_2500_nm": 50}, "ground_state": {"method": "r²SCAN", "program": "dft", "energy_above_hull_meV_per_atom": 134, "magnetic_order": "none"}, "notes_on_the_results": {"notes": ["The free electrons' plasma energy is 6.08 eV (6.4 across c and 5.4 along c). The plasmon is given for light polarised across c, where the crystal conducts best. With the transitions between bands, the lowest plasmon lies at 13.02 eV, where that polarisation's ε₁ rises through zero and ε₂, with the free electrons' part, is 1.3.", "Up to 8 eV, the mean ε₂ of the transitions between bands has a local peak of 60 at 1.1 eV. For light polarised across c, the ε₂ of the transitions between bands is already over 1 at 0.3 eV, the lowest energy that is looked at, so no onset is given. A clear window, in which it stays under 1 just above the plasmon, is looked for only where the plasmon lies under 5 eV.", "At 633 nm, depending on the polarisation, it reflects 69% across c and 73% along c, a contrast of 4 points.", "The absorption of a small sphere of it in water has no strong, clear peak between 0.5 and 5 eV, but rises to 87 μm² per μm³ by 5 eV. The sphere's plasmon needs ε₁ near −3.5 and a small ε₂.", "From 0.80 eV to 1.06 eV, ε₁ is negative for one polarisation and positive for another. But to count as hyperbolic it has to be larger in size than ε₂ in both, and no such range is 0.05 eV wide. Within that stretch it comes nearest at 0.92 eV, where ε is −22 + 59i across c and 6.8 + 59i along c."]}, "run_times": {"this_property": ["r²SCAN single point with independent-particle optics (10 atoms, 350 k-points, 175-point k-mesh for the optics, 144 bands, k·p interpolation between the k-points): 2.4 min on 4 vCPUs (Intel Xeon)."]}}